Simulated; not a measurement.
{"material": "amorphous Al₀.₇La₀.₃O₁.₅ on 4H-SiC", "family": "amorphous insulators on GaN and silicon carbide", "design": {"channel": "4H-SiC", "host": "Al", "guest": "La", "share": 0.3, "nitrogen": 0}, "what": "one periodic stack of amorphous Al₀.₇La₀.₃O₁.₅ and 4H-SiC(0001), with two interfaces", "formula": "Al28La12C120H24O72Si120", "method": "Quenched from the melt with the learned potential PET-MAD, and partly relaxed in r²SCAN with the channel's inner planes held. The barriers use this stack's line-up, HSE06 edges for the channel, and dielectric-dependent PBE0 edges for the vibrating glass. The channel is two mirrored halves, whose backs are capped with hydrogen and face each other across a gap.", "check_against_measurements": {"summary": "Barriers for holes were compared with 18 photoemission values from three groups, mostly of simple oxides on GaN. A change of insulator within one group's values was 0.63 eV off, against 1.03 eV for predicting no change, but among the metal oxides alone it was hardly better than predicting no change. Barriers for electrons failed the same check (1.6 eV off, no better than no change), and oxynitrides, the interface's own dipole and the other properties are unchecked.", "properties": {"barrier for holes": {"bar": "missed, with an error in a change of 0.63 eV, where 0.5 was allowed and predicting no change gives 1.03", "least_change_taken_as_resolved": "0.65 eV"}}, "failed": {"barrier for electrons": "an error in a change of 1.63 eV, against a bar of 0.50 and 1.60 for predicting no change"}}, "known_limit": "Against 12 measured cases on GaN and SiC, ten of this method's conduction edges were within about 0.8 eV, as often high as low. MgO's was about 3 eV too low, and that of an oxide of Al and Ti 1.5 eV too high. So a change in the barrier for electrons between insulators was no better than predicting none.", "caveats": ["By our own rule, a cell is partly crystallised if its cations' strongest Bragg peak is over half a perfect crystal's. Glassy ones have 0.15 to 0.4 of it, and some lie between.", "The hybrid's gaps of these glasses can miss those of real films by about 2 eV either way. Silica's is 9.9 eV against a measured 8.9 (Afanas'ev and Stesmans, 2000), and MgO's barriers on GaN are 2.3 eV for holes and 0.1 for electrons, against a measured 1.2 and 2.8 (Supardan and colleagues, 2019)."], "against_photoemission": "This very pair wasn't compared. In the check's Al₂O₃ on 4H-SiC, the insulator's conduction edge over the channel's valence edge is 0.82 eV below one group's measured value, and the barrier for holes is 0.71 eV above one group's measured value. This design may miss by another amount.", "quench_ps": 13.8, "partly_crystallised": false, "strongest_bragg_peak_of_the_cations": 0.225, "barriers_ev": {"electrons": 1.132, "holes": 2.216}, "r2scan_gap_at_one_k_point_ev": 2.858, "largest_force_left_ev_angstrom": 0.125, "structure_from_learned_potential": {"lattice_angstrom": [[9.228, 5.328, 0.0], [-9.228, 5.328, 0.0], [0.0, 0.0, 44.186]], "sites_fractional": [["Si", 0.0038, 0.508, 0.6207], ["Si", 0.1688, 0.8416, 0.6203], ["Si", 0.0009, 0.0083, 0.6184], ["Si", 0.1692, 0.3437, 0.6196], ["Si", 0.3365, 0.6742, 0.6205], ["Si", 0.3378, 0.1707, 0.6198], ["Si", 0.5037, 0.5039, 0.6196], ["Si", 0.6717, 0.8381, 0.6188], ["Si", 0.4985, 0.0078, 0.6211], ["Si", 0.6695, 0.3376, 0.6212], ["Si", 0.8392, 0.6751, 0.6204], ["Si", 0.8319, 0.1716, 0.622], ["C", 0.1693, 0.6729, 0.6063], ["C", 0.3342, 0.0043, 0.6052], ["C", 0.1709, 0.1752, 0.6068], ["C", 0.3371, 0.5072, 0.606], ["C", 0.5029, 0.8402, 0.6073], ["C", 0.5038, 0.337, 0.606], ["C", 0.6709, 0.6706, 0.6057], ["C", 0.8343, 0.0078, 0.6054], ["C", 0.6671, 0.171, 0.6065], ["C", 0.8362, 0.506, 0.6074], ["C", 0.0021, 0.8402, 0.6055], ["C", 0.9996, 0.3383, 0.6067], ["Si", 0.167, 0.6675, 0.5634], ["Si", 0.3336, 0.0006, 0.563], ["Si", 0.1676, 0.1683, 0.5633], ["Si", 0.3338, 0.5013, 0.5632], ["Si", 0.5002, 0.8346, 0.5636], ["Si", 0.5009, 0.3335, 0.5633], ["Si", 0.6677, 0.6671, 0.563], ["Si", 0.8332, 0.0017, 0.563], ["Si", 0.6665, 0.1672, 0.5636], ["Si", 0.8337, 0.5009, 0.5636], ["Si", 0.0001, 0.8341, 0.563], ["Si", 0.9994, 0.334, 0.5635], ["C", 0.1667, 0.5, 0.5491], ["C", 0.3333, 0.8333, 0.5491], ["C", 0.1667, 1.0, 0.5491], ["C", 0.3333, 0.3333, 0.5491], ["C", 0.5, 0.6667, 0.5491], ["C", 0.5, 0.1667, 0.5491], ["C", 0.6667, 0.5, 0.5491], ["C", 0.8333, 0.8333, 0.5491], ["C", 0.6667, 1.0, 0.5491], ["C", 0.8333, 0.3333, 0.5491], ["C", 0.0, 0.6667, 0.5491], ["C", 0.0, 0.1667, 0.5491], ["Si", 0.1667, 0.5, 0.5062], ["Si", 0.3333, 0.8333, 0.5062], ["Si", 0.1667, 1.0, 0.5062], ["Si", 0.3333, 0.3333, 0.5062], ["Si", 0.5, 0.6667, 0.5062], ["Si", 0.5, 0.1667, 0.5062], ["Si", 0.6667, 0.5, 0.5062], ["Si", 0.8333, 0.8333, 0.5062], ["Si", 0.6667, 1.0, 0.5062], ["Si", 0.8333, 0.3333, 0.5062], ["Si", 0.0, 0.6667, 0.5062], ["Si", 0.0, 0.1667, 0.5062], ["C", 0.1667, 0.6667, 0.492], ["C", 0.3333, 0.0, 0.492], ["C", 0.1667, 0.1667, 0.492], ["C", 0.3333, 0.5, 0.492], ["C", 0.5, 0.8333, 0.492], ["C", 0.5, 0.3333, 0.492], ["C", 0.6667, 0.6667, 0.492], ["C", 0.8333, 0.0, 0.492], ["C", 0.6667, 0.1667, 0.492], ["C", 0.8333, 0.5, 0.492], ["C", 0.0, 0.8333, 0.492], ["C", 0.0, 0.3333, 0.492], ["Si", 0.1667, 0.6667, 0.4492], ["Si", 0.3333, 0.0, 0.4492], ["Si", 0.1667, 0.1667, 0.4492], ["Si", 0.3333, 0.5, 0.4492], ["Si", 0.5, 0.8333, 0.4492], ["Si", 0.5, 0.3333, 0.4492], ["Si", 0.6667, 0.6667, 0.4492], ["Si", 0.8333, 0.0, 0.4492], ["Si", 0.6667, 0.1667, 0.4492], ["Si", 0.8333, 0.5, 0.4492], ["Si", 0.0, 0.8333, 0.4492], ["Si", 0.0, 0.3333, 0.4492], ["C", 1.0, 0.5, 0.4351], ["C", 0.1667, 0.8333, 0.4351], ["C", 0.0, 0.0, 0.4351], ["C", 0.1667, 0.3333, 0.4351], ["C", 0.3333, 0.6667, 0.4351], ["C", 0.3333, 0.1667, 0.4351], ["C", 0.5, 0.5, 0.4351], ["C", 0.6667, 0.8333, 0.4351], ["C", 0.5, 1.0, 0.4351], ["C", 0.6667, 0.3333, 0.4351], ["C", 0.8333, 0.6667, 0.4351], ["C", 0.8333, 0.1667, 0.4351], ["Si", 1.0, 0.5, 0.3923], ["Si", 0.1667, 0.8333, 0.3923], ["Si", 0.0, 0.0, 0.3923], ["Si", 0.1667, 0.3333, 0.3923], ["Si", 0.3333, 0.6667, 0.3923], ["Si", 0.3333, 0.1667, 0.3923], ["Si", 0.5, 0.5, 0.3923], ["Si", 0.6667, 0.8333, 0.3923], ["Si", 0.5, 1.0, 0.3923], ["Si", 0.6667, 0.3333, 0.3923], ["Si", 0.8333, 0.6667, 0.3923], ["Si", 0.8333, 0.1667, 0.3923], ["C", 0.1667, 0.6667, 0.378], ["C", 0.3333, 0.0, 0.378], ["C", 0.1667, 0.1667, 0.378], ["C", 0.3333, 0.5, 0.378], ["C", 0.5, 0.8333, 0.378], ["C", 0.5, 0.3333, 0.378], ["C", 0.6667, 0.6667, 0.378], ["C", 0.8333, 0.0, 0.378], ["C", 0.6667, 0.1667, 0.378], ["C", 0.8333, 0.5, 0.378], ["C", 0.0, 0.8333, 0.378], ["C", 0.0, 0.3333, 0.378], ["H", 0.1667, 0.6667, 0.3538], ["H", 0.3333, 0.0, 0.3538], ["H", 0.1667, 0.1667, 0.3538], ["H", 0.3333, 0.5, 0.3538], ["H", 0.5, 0.8333, 0.3538], ["H", 0.5, 0.3333, 0.3538], ["H", 0.6667, 0.6667, 0.3538], ["H", 0.8333, 0.0, 0.3538], ["H", 0.6667, 0.1667, 0.3538], ["H", 0.8333, 0.5, 0.3538], ["H", 0.0, 0.8333, 0.3538], ["H", 0.0, 0.3333, 0.3538], ["Si", 0.002, 0.4997, 0.0024], ["Si", 0.1653, 0.8351, 0.0017], ["Si", 0.0019, 0.0024, 0.9999], ["Si", 0.1698, 0.3343, 0.999], ["Si", 0.3356, 0.6719, 0.9998], ["Si", 0.3312, 0.1641, 0.0006], ["Si", 0.495, 0.4947, 0.0], ["Si", 0.6664, 0.8301, 0.0009], ["Si", 0.4999, 0.0033, 0.0007], ["Si", 0.6634, 0.3283, 0.9994], ["Si", 0.8305, 0.6616, 0.9999], ["Si", 0.8378, 0.1671, 0.9992], ["C", 0.1685, 0.6692, 0.0152], ["C", 0.3324, 0.0001, 0.0151], ["C", 0.1675, 0.1677, 0.0146], ["C", 0.3331, 0.5022, 0.0133], ["C", 0.5019, 0.8358, 0.0139], ["C", 0.498, 0.3309, 0.014], ["C", 0.6637, 0.6619, 0.0144], ["C", 0.8335, 0.9984, 0.0137], ["C", 0.6696, 0.1664, 0.0141], ["C", 0.8315, 0.4965, 0.014], ["C", 0.9967, 0.8324, 0.0138], ["C", 0.003, 0.3329, 0.0143], ["Si", 0.1674, 0.6673, 0.0575], ["Si", 0.3332, 0.0002, 0.0575], ["Si", 0.1668, 0.167, 0.0571], ["Si", 0.333, 0.5003, 0.0567], ["Si", 0.5003, 0.8338, 0.057], ["Si", 0.4996, 0.333, 0.057], ["Si", 0.666, 0.6656, 0.0571], ["Si", 0.8334, 0.9999, 0.0568], ["Si", 0.6676, 0.1668, 0.0568], ["Si", 0.8325, 0.4991, 0.057], ["Si", 0.9991, 0.8333, 0.0569], ["Si", 0.0006, 0.3329, 0.057], ["C", 0.1667, 0.5, 0.0711], ["C", 0.3333, 0.8333, 0.0711], ["C", 0.1667, 1.0, 0.0711], ["C", 0.3333, 0.3333, 0.0711], ["C", 0.5, 0.6667, 0.0711], ["C", 0.5, 0.1667, 0.0711], ["C", 0.6667, 0.5, 0.0711], ["C", 0.8333, 0.8333, 0.0711], ["C", 0.6667, 1.0, 0.0711], ["C", 0.8333, 0.3333, 0.0711], ["C", 0.0, 0.6667, 0.0711], ["C", 0.0, 0.1667, 0.0711], ["Si", 0.1667, 0.5, 0.114], ["Si", 0.3333, 0.8333, 0.114], ["Si", 0.1667, 1.0, 0.114], ["Si", 0.3333, 0.3333, 0.114], ["Si", 0.5, 0.6667, 0.114], ["Si", 0.5, 0.1667, 0.114], ["Si", 0.6667, 0.5, 0.114], ["Si", 0.8333, 0.8333, 0.114], ["Si", 0.6667, 1.0, 0.114], ["Si", 0.8333, 0.3333, 0.114], ["Si", 0.0, 0.6667, 0.114], ["Si", 0.0, 0.1667, 0.114], ["C", 0.1667, 0.6667, 0.1282], ["C", 0.3333, 0.0, 0.1282], ["C", 0.1667, 0.1667, 0.1282], ["C", 0.3333, 0.5, 0.1282], ["C", 0.5, 0.8333, 0.1282], ["C", 0.5, 0.3333, 0.1282], ["C", 0.6667, 0.6667, 0.1282], ["C", 0.8333, 0.0, 0.1282], ["C", 0.6667, 0.1667, 0.1282], ["C", 0.8333, 0.5, 0.1282], ["C", 0.0, 0.8333, 0.1282], ["C", 0.0, 0.3333, 0.1282], ["Si", 0.1667, 0.6667, 0.171], ["Si", 0.3333, 0.0, 0.171], ["Si", 0.1667, 0.1667, 0.171], ["Si", 0.3333, 0.5, 0.171], ["Si", 0.5, 0.8333, 0.171], ["Si", 0.5, 0.3333, 0.171], ["Si", 0.6667, 0.6667, 0.171], ["Si", 0.8333, 0.0, 0.171], ["Si", 0.6667, 0.1667, 0.171], ["Si", 0.8333, 0.5, 0.171], ["Si", 0.0, 0.8333, 0.171], ["Si", 0.0, 0.3333, 0.171], ["C", 1.0, 0.5, 0.1851], ["C", 0.1667, 0.8333, 0.1851], ["C", 0.0, 0.0, 0.1851], ["C", 0.1667, 0.3333, 0.1851], ["C", 0.3333, 0.6667, 0.1851], ["C", 0.3333, 0.1667, 0.1851], ["C", 0.5, 0.5, 0.1851], ["C", 0.6667, 0.8333, 0.1851], ["C", 0.5, 1.0, 0.1851], ["C", 0.6667, 0.3333, 0.1851], ["C", 0.8333, 0.6667, 0.1851], ["C", 0.8333, 0.1667, 0.1851], ["Si", 1.0, 0.5, 0.2279], ["Si", 0.1667, 0.8333, 0.2279], ["Si", 0.0, 0.0, 0.2279], ["Si", 0.1667, 0.3333, 0.2279], ["Si", 0.3333, 0.6667, 0.2279], ["Si", 0.3333, 0.1667, 0.2279], ["Si", 0.5, 0.5, 0.2279], ["Si", 0.6667, 0.8333, 0.2279], ["Si", 0.5, 1.0, 0.2279], ["Si", 0.6667, 0.3333, 0.2279], ["Si", 0.8333, 0.6667, 0.2279], ["Si", 0.8333, 0.1667, 0.2279], ["C", 0.1667, 0.6667, 0.2422], ["C", 0.3333, 0.0, 0.2422], ["C", 0.1667, 0.1667, 0.2422], ["C", 0.3333, 0.5, 0.2422], ["C", 0.5, 0.8333, 0.2422], ["C", 0.5, 0.3333, 0.2422], ["C", 0.6667, 0.6667, 0.2422], ["C", 0.8333, 0.0, 0.2422], ["C", 0.6667, 0.1667, 0.2422], ["C", 0.8333, 0.5, 0.2422], ["C", 0.0, 0.8333, 0.2422], ["C", 0.0, 0.3333, 0.2422], ["H", 0.1667, 0.6667, 0.2664], ["H", 0.3333, 0.0, 0.2664], ["H", 0.1667, 0.1667, 0.2664], ["H", 0.3333, 0.5, 0.2664], ["H", 0.5, 0.8333, 0.2664], ["H", 0.5, 0.3333, 0.2664], ["H", 0.6667, 0.6667, 0.2664], ["H", 0.8333, 0.0, 0.2664], ["H", 0.6667, 0.1667, 0.2664], ["H", 0.8333, 0.5, 0.2664], ["H", 0.0, 0.8333, 0.2664], ["H", 0.0, 0.3333, 0.2664], ["O", 0.4971, 0.6043, 0.7102], ["Al", 0.0195, 0.181, 0.9405], ["O", 0.0033, 0.8614, 0.9172], ["O", 0.7328, 0.5685, 0.7083], ["O", 0.0418, 0.4951, 0.8284], ["La", 0.6596, 0.3793, 0.7481], ["O", 0.6788, 0.0166, 0.8593], ["O", 0.1601, 0.832, 0.9642], ["O", 0.6886, 0.8359, 0.6555], ["Al", 0.5138, 0.8552, 0.8495], ["O", 0.3643, 0.084, 0.855], ["O", 0.0533, 0.6944, 0.708], ["La", 0.0978, 0.585, 0.7495], ["O", 0.2113, 0.5078, 0.713], ["Al", 0.8439, 0.1519, 0.8862], ["O", 0.3115, 0.9987, 0.9174], ["O", 0.2546, 0.3153, 0.7456], ["Al", 0.0235, 0.7259, 0.8979], ["Al", 0.4874, 0.1635, 0.9382], ["O", 0.3231, 0.5883, 0.7707], ["O", 0.1688, 0.3642, 0.6571], ["O", 0.7549, 0.8626, 0.7082], ["Al", 0.6474, 0.7144, 0.7392], ["O", 0.811, 0.9554, 0.8123], ["Al", 0.457, 0.1447, 0.6861], ["O", 0.0681, 0.9034, 0.8079], ["O", 0.472, 0.3111, 0.7055], ["Al", 0.3101, 0.9377, 0.8799], ["O", 0.859, 0.4101, 0.7087], ["La", 0.4438, 0.448, 0.8066], ["O", 0.6722, 0.6904, 0.9102], ["O", 0.1123, 0.6403, 0.9133], ["Al", 0.3431, 0.3384, 0.9276], ["O", 0.9589, 0.1706, 0.8541], ["Al", 0.4227, 0.7823, 0.7754], ["O", 0.6076, 0.1461, 0.707], ["O", 0.3305, 0.6911, 0.9626], ["Al", 0.0685, 0.2304, 0.7549], ["O", 0.0191, 0.3401, 0.7733], ["O", 0.4036, 0.8414, 0.8798], ["O", 0.1679, 0.8502, 0.6565], ["Al", 0.8519, 0.8555, 0.6752], ["O", 0.6792, 0.3384, 0.6587], ["Al", 0.9161, 0.9636, 0.7316], ["O", 0.9925, 0.2831, 0.9114], ["La", 0.5585, 0.9104, 0.9259], ["O", 0.0153, 0.9233, 0.7043], ["La", 0.1878, 0.2014, 0.6914], ["La", 0.5955, 0.2701, 0.8654], ["Al", 0.1642, 0.0077, 0.9375], ["O", 0.5674, 0.4692, 0.8541], ["O", 0.4929, 0.4941, 0.9618], ["O", 0.4939, 0.0157, 0.9641], ["La", 0.2744, 0.0387, 0.7684], ["O", 0.808, 0.6463, 0.963], ["O", 0.4839, 0.3045, 0.9149], ["Al", 0.8872, 0.5721, 0.6889], ["O", 0.6575, 0.8064, 0.9636], ["O", 0.977, 0.1484, 0.7208], ["Al", 0.7598, 0.2617, 0.6841], ["O", 0.6469, 0.3103, 0.9629], ["O", 0.5524, 0.5404, 0.7594], ["O", 0.4884, 0.0165, 0.6581], ["O", 0.1781, 0.3272, 0.9617], ["O", 0.0187, 0.5169, 0.9656], ["Al", 0.7399, 0.8015, 0.8375], ["Al", 0.9232, 0.3779, 0.8002], ["O", 0.8641, 0.5814, 0.8846], ["La", 0.5431, 0.8724, 0.694], ["O", 0.8257, 0.3056, 0.8759], ["O", 0.2431, 0.3201, 0.8372], ["O", 0.9908, 0.0101, 0.6552], ["O", 0.5584, 0.8217, 0.7479], ["O", 0.5071, 0.5003, 0.6557], ["Al", 0.9061, 0.8842, 0.7904], ["O", 0.5676, 0.7202, 0.856], ["Al", 0.5373, 0.5692, 0.8816], ["O", 0.3, 0.0193, 0.7101], ["Al", 0.6553, 0.6477, 0.9491], ["O", 0.8218, 0.0041, 0.9111], ["O", 0.8228, 0.1762, 0.6591], ["Al", 0.1671, 0.6764, 0.9501], ["O", 0.1708, 0.1687, 0.9174], ["La", 0.1331, 0.0756, 0.8508], ["O", 0.3291, 0.672, 0.6582], ["O", 0.4727, 0.8383, 0.8123], ["Al", 0.8052, 0.101, 0.8291], ["Al", 0.3567, 0.5075, 0.7385], ["O", 0.3431, 0.1669, 0.6567], ["O", 0.8552, 0.6913, 0.6588], ["Al", 0.8459, 0.856, 0.9024], ["La", 0.1355, 0.4237, 0.8679], ["O", 0.7694, 0.2213, 0.811], ["O", 0.6149, 0.1429, 0.9132], ["O", 0.0142, 0.5181, 0.6588], ["O", 0.2908, 0.8304, 0.7642], ["La", 0.8434, 0.3978, 0.9249], ["O", 0.7742, 0.7032, 0.8112], ["O", 0.0219, 0.0232, 0.9628], ["O", 0.8778, 0.4978, 0.7811], ["O", 0.46, 0.2504, 0.7849], ["Al", 0.176, 0.5207, 0.6749], ["Al", 0.558, 0.4923, 0.6918], ["O", 0.1314, 0.8261, 0.8671], ["O", 0.878, 0.8587, 0.864], ["O", 0.0312, 0.0539, 0.7675], ["O", 0.8246, 0.8083, 0.756], ["La", 0.9474, 0.6561, 0.832], ["Al", 0.1444, 0.8712, 0.6941], ["O", 0.8618, 0.172, 0.9627], ["O", 0.3287, 0.1538, 0.963], ["O", 0.3708, 0.4816, 0.9013]]}, "structure_after_r2scan": {"lattice_angstrom": [[9.228, 5.328, 0.0], [-9.228, 5.328, 0.0], [0.0, 0.0, 44.186]], "sites_fractional": [["Si", 0.0023, 0.5041, 0.6202], ["Si", 0.1672, 0.8375, 0.6202], ["Si", 0.9987, 0.0037, 0.6185], ["Si", 0.1675, 0.3391, 0.6193], ["Si", 0.3344, 0.6699, 0.6205], ["Si", 0.3361, 0.1667, 0.6197], ["Si", 0.5023, 0.5004, 0.6194], ["Si", 0.6699, 0.8349, 0.6187], ["Si", 0.4972, 0.0041, 0.621], ["Si", 0.6698, 0.3355, 0.621], ["Si", 0.8373, 0.6711, 0.62], ["Si", 0.8307, 0.1678, 0.6215], ["C", 0.168, 0.6697, 0.6061], ["C", 0.3329, 0.0009, 0.6051], ["C", 0.169, 0.1712, 0.6067], ["C", 0.3357, 0.5037, 0.6059], ["C", 0.5012, 0.8368, 0.6073], ["C", 0.5027, 0.3338, 0.606], ["C", 0.6692, 0.6676, 0.6055], ["C", 0.833, 0.0043, 0.6052], ["C", 0.666, 0.1682, 0.6064], ["C", 0.8355, 0.5033, 0.6069], ["C", 0.0009, 0.8369, 0.6054], ["C", 0.9986, 0.335, 0.6064], ["Si", 0.1669, 0.667, 0.5634], ["Si", 0.3334, 0.0, 0.5631], ["Si", 0.1672, 0.1675, 0.5634], ["Si", 0.3336, 0.5007, 0.5632], ["Si", 0.4999, 0.834, 0.5637], ["Si", 0.5007, 0.3328, 0.5634], ["Si", 0.6675, 0.6666, 0.563], ["Si", 0.833, 0.0011, 0.563], ["Si", 0.6662, 0.1667, 0.5636], ["Si", 0.8336, 0.5005, 0.5635], ["Si", 0.9999, 0.8336, 0.563], ["Si", 0.9992, 0.3333, 0.5635], ["C", 0.1667, 0.5, 0.5491], ["C", 0.3333, 0.8333, 0.5491], ["C", 0.1667, 1.0, 0.5491], ["C", 0.3333, 0.3333, 0.5491], ["C", 0.5, 0.6667, 0.5491], ["C", 0.5, 0.1667, 0.5491], ["C", 0.6667, 0.5, 0.5491], ["C", 0.8333, 0.8333, 0.5491], ["C", 0.6667, 1.0, 0.5491], ["C", 0.8333, 0.3333, 0.5491], ["C", 0.0, 0.6667, 0.5491], ["C", 0.0, 0.1667, 0.5491], ["Si", 0.1667, 0.5, 0.5062], ["Si", 0.3333, 0.8333, 0.5062], ["Si", 0.1667, 1.0, 0.5062], ["Si", 0.3333, 0.3333, 0.5062], ["Si", 0.5, 0.6667, 0.5062], ["Si", 0.5, 0.1667, 0.5062], ["Si", 0.6667, 0.5, 0.5062], ["Si", 0.8333, 0.8333, 0.5062], ["Si", 0.6667, 1.0, 0.5062], ["Si", 0.8333, 0.3333, 0.5062], ["Si", 0.0, 0.6667, 0.5062], ["Si", 0.0, 0.1667, 0.5062], ["C", 0.1667, 0.6667, 0.492], ["C", 0.3333, 0.0, 0.492], ["C", 0.1667, 0.1667, 0.492], ["C", 0.3333, 0.5, 0.492], ["C", 0.5, 0.8333, 0.492], ["C", 0.5, 0.3333, 0.492], ["C", 0.6667, 0.6667, 0.492], ["C", 0.8333, 0.0, 0.492], ["C", 0.6667, 0.1667, 0.492], ["C", 0.8333, 0.5, 0.492], ["C", 0.0, 0.8333, 0.492], ["C", 0.0, 0.3333, 0.492], ["Si", 0.1667, 0.6667, 0.4492], ["Si", 0.3333, 0.0, 0.4492], ["Si", 0.1667, 0.1667, 0.4492], ["Si", 0.3333, 0.5, 0.4492], ["Si", 0.5, 0.8333, 0.4492], ["Si", 0.5, 0.3333, 0.4492], ["Si", 0.6667, 0.6667, 0.4492], ["Si", 0.8333, 0.0, 0.4492], ["Si", 0.6667, 0.1667, 0.4492], ["Si", 0.8333, 0.5, 0.4492], ["Si", 0.0, 0.8333, 0.4492], ["Si", 0.0, 0.3333, 0.4492], ["C", 1.0, 0.5, 0.4351], ["C", 0.1667, 0.8333, 0.4351], ["C", 0.0, 0.0, 0.4351], ["C", 0.1667, 0.3333, 0.4351], ["C", 0.3333, 0.6667, 0.4351], ["C", 0.3333, 0.1667, 0.4351], ["C", 0.5, 0.5, 0.4351], ["C", 0.6667, 0.8333, 0.4351], ["C", 0.5, 1.0, 0.4351], ["C", 0.6667, 0.3333, 0.4351], ["C", 0.8333, 0.6667, 0.4351], ["C", 0.8333, 0.1667, 0.4351], ["Si", 1.0, 0.5, 0.3923], ["Si", 0.1667, 0.8333, 0.3923], ["Si", 0.0, 0.0, 0.3923], ["Si", 0.1667, 0.3333, 0.3923], ["Si", 0.3333, 0.6667, 0.3923], ["Si", 0.3333, 0.1667, 0.3923], ["Si", 0.5, 0.5, 0.3923], ["Si", 0.6667, 0.8333, 0.3923], ["Si", 0.5, 1.0, 0.3923], ["Si", 0.6667, 0.3333, 0.3923], ["Si", 0.8333, 0.6667, 0.3923], ["Si", 0.8333, 0.1667, 0.3923], ["C", 0.1667, 0.6667, 0.378], ["C", 0.3333, 0.0, 0.378], ["C", 0.1667, 0.1667, 0.378], ["C", 0.3333, 0.5, 0.378], ["C", 0.5, 0.8333, 0.378], ["C", 0.5, 0.3333, 0.378], ["C", 0.6667, 0.6667, 0.378], ["C", 0.8333, 0.0, 0.378], ["C", 0.6667, 0.1667, 0.378], ["C", 0.8333, 0.5, 0.378], ["C", 0.0, 0.8333, 0.378], ["C", 0.0, 0.3333, 0.378], ["H", 0.1667, 0.6667, 0.3538], ["H", 0.3333, 0.0, 0.3538], ["H", 0.1667, 0.1667, 0.3538], ["H", 0.3333, 0.5, 0.3538], ["H", 0.5, 0.8333, 0.3538], ["H", 0.5, 0.3333, 0.3538], ["H", 0.6667, 0.6667, 0.3538], ["H", 0.8333, 0.0, 0.3538], ["H", 0.6667, 0.1667, 0.3538], ["H", 0.8333, 0.5, 0.3538], ["H", 0.0, 0.8333, 0.3538], ["H", 0.0, 0.3333, 0.3538], ["Si", 0.9998, 0.4968, 0.0023], ["Si", 0.1632, 0.8325, 0.0017], ["Si", 0.9997, 0.9985, 0.0001], ["Si", 0.1683, 0.3304, 0.9984], ["Si", 0.3338, 0.669, 0.9997], ["Si", 0.3294, 0.1608, 0.0005], ["Si", 0.4936, 0.4921, 0.0002], ["Si", 0.6646, 0.8273, 0.0008], ["Si", 0.4982, 0.0003, 0.0009], ["Si", 0.662, 0.3258, 0.9992], ["Si", 0.829, 0.6595, 1.0], ["Si", 0.8367, 0.1645, 0.9989], ["C", 0.1667, 0.6666, 0.015], ["C", 0.3308, 0.9973, 0.0152], ["C", 0.1659, 0.1649, 0.0144], ["C", 0.3311, 0.4993, 0.0131], ["C", 0.5003, 0.8331, 0.0139], ["C", 0.4966, 0.3283, 0.0139], ["C", 0.6626, 0.6601, 0.0146], ["C", 0.8318, 0.9959, 0.0136], ["C", 0.6686, 0.1641, 0.014], ["C", 0.8301, 0.4943, 0.014], ["C", 0.9954, 0.8299, 0.014], ["C", 0.0021, 0.3306, 0.014], ["Si", 0.1671, 0.6669, 0.0574], ["Si", 0.3328, 0.9997, 0.0574], ["Si", 0.1666, 0.1666, 0.0569], ["Si", 0.3325, 0.4997, 0.0565], ["Si", 0.5001, 0.8333, 0.0569], ["Si", 0.4993, 0.3323, 0.0568], ["Si", 0.6658, 0.6652, 0.0571], ["Si", 0.833, 0.9993, 0.0567], ["Si", 0.6676, 0.1665, 0.0567], ["Si", 0.8321, 0.4985, 0.0568], ["Si", 0.9988, 0.8327, 0.0569], ["Si", 0.0005, 0.3324, 0.0568], ["C", 0.1667, 0.5, 0.0711], ["C", 0.3333, 0.8333, 0.0711], ["C", 0.1667, 1.0, 0.0711], ["C", 0.3333, 0.3333, 0.0711], ["C", 0.5, 0.6667, 0.0711], ["C", 0.5, 0.1667, 0.0711], ["C", 0.6667, 0.5, 0.0711], ["C", 0.8333, 0.8333, 0.0711], ["C", 0.6667, 1.0, 0.0711], ["C", 0.8333, 0.3333, 0.0711], ["C", 0.0, 0.6667, 0.0711], ["C", 0.0, 0.1667, 0.0711], ["Si", 0.1667, 0.5, 0.114], ["Si", 0.3333, 0.8333, 0.114], ["Si", 0.1667, 1.0, 0.114], ["Si", 0.3333, 0.3333, 0.114], ["Si", 0.5, 0.6667, 0.114], ["Si", 0.5, 0.1667, 0.114], ["Si", 0.6667, 0.5, 0.114], ["Si", 0.8333, 0.8333, 0.114], ["Si", 0.6667, 1.0, 0.114], ["Si", 0.8333, 0.3333, 0.114], ["Si", 0.0, 0.6667, 0.114], ["Si", 0.0, 0.1667, 0.114], ["C", 0.1667, 0.6667, 0.1282], ["C", 0.3333, 0.0, 0.1282], ["C", 0.1667, 0.1667, 0.1282], ["C", 0.3333, 0.5, 0.1282], ["C", 0.5, 0.8333, 0.1282], ["C", 0.5, 0.3333, 0.1282], ["C", 0.6667, 0.6667, 0.1282], ["C", 0.8333, 0.0, 0.1282], ["C", 0.6667, 0.1667, 0.1282], ["C", 0.8333, 0.5, 0.1282], ["C", 0.0, 0.8333, 0.1282], ["C", 0.0, 0.3333, 0.1282], ["Si", 0.1667, 0.6667, 0.171], ["Si", 0.3333, 0.0, 0.171], ["Si", 0.1667, 0.1667, 0.171], ["Si", 0.3333, 0.5, 0.171], ["Si", 0.5, 0.8333, 0.171], ["Si", 0.5, 0.3333, 0.171], ["Si", 0.6667, 0.6667, 0.171], ["Si", 0.8333, 0.0, 0.171], ["Si", 0.6667, 0.1667, 0.171], ["Si", 0.8333, 0.5, 0.171], ["Si", 0.0, 0.8333, 0.171], ["Si", 0.0, 0.3333, 0.171], ["C", 1.0, 0.5, 0.1851], ["C", 0.1667, 0.8333, 0.1851], ["C", 0.0, 0.0, 0.1851], ["C", 0.1667, 0.3333, 0.1851], ["C", 0.3333, 0.6667, 0.1851], ["C", 0.3333, 0.1667, 0.1851], ["C", 0.5, 0.5, 0.1851], ["C", 0.6667, 0.8333, 0.1851], ["C", 0.5, 1.0, 0.1851], ["C", 0.6667, 0.3333, 0.1851], ["C", 0.8333, 0.6667, 0.1851], ["C", 0.8333, 0.1667, 0.1851], ["Si", 1.0, 0.5, 0.2279], ["Si", 0.1667, 0.8333, 0.2279], ["Si", 0.0, 0.0, 0.2279], ["Si", 0.1667, 0.3333, 0.2279], ["Si", 0.3333, 0.6667, 0.2279], ["Si", 0.3333, 0.1667, 0.2279], ["Si", 0.5, 0.5, 0.2279], ["Si", 0.6667, 0.8333, 0.2279], ["Si", 0.5, 1.0, 0.2279], ["Si", 0.6667, 0.3333, 0.2279], ["Si", 0.8333, 0.6667, 0.2279], ["Si", 0.8333, 0.1667, 0.2279], ["C", 0.1667, 0.6667, 0.2422], ["C", 0.3333, 0.0, 0.2422], ["C", 0.1667, 0.1667, 0.2422], ["C", 0.3333, 0.5, 0.2422], ["C", 0.5, 0.8333, 0.2422], ["C", 0.5, 0.3333, 0.2422], ["C", 0.6667, 0.6667, 0.2422], ["C", 0.8333, 0.0, 0.2422], ["C", 0.6667, 0.1667, 0.2422], ["C", 0.8333, 0.5, 0.2422], ["C", 0.0, 0.8333, 0.2422], ["C", 0.0, 0.3333, 0.2422], ["H", 0.1667, 0.6667, 0.2664], ["H", 0.3333, 0.0, 0.2664], ["H", 0.1667, 0.1667, 0.2664], ["H", 0.3333, 0.5, 0.2664], ["H", 0.5, 0.8333, 0.2664], ["H", 0.5, 0.3333, 0.2664], ["H", 0.6667, 0.6667, 0.2664], ["H", 0.8333, 0.0, 0.2664], ["H", 0.6667, 0.1667, 0.2664], ["H", 0.8333, 0.5, 0.2664], ["H", 0.0, 0.8333, 0.2664], ["H", 0.0, 0.3333, 0.2664], ["O", 0.4899, 0.5886, 0.7098], ["Al", 0.0146, 0.1669, 0.9401], ["O", 0.9936, 0.8463, 0.9168], ["O", 0.7262, 0.5508, 0.7076], ["O", 0.0312, 0.4726, 0.8279], ["La", 0.6512, 0.358, 0.747], ["O", 0.6706, 0.992, 0.8592], ["O", 0.1547, 0.8276, 0.9642], ["O", 0.6856, 0.8326, 0.6555], ["Al", 0.5033, 0.8337, 0.8495], ["O", 0.3533, 0.0604, 0.8548], ["O", 0.0468, 0.6782, 0.7075], ["La", 0.0868, 0.5621, 0.7491], ["O", 0.2059, 0.4932, 0.7124], ["Al", 0.837, 0.1322, 0.8853], ["O", 0.3029, 0.9823, 0.9171], ["O", 0.2442, 0.2955, 0.7443], ["Al", 0.0119, 0.7082, 0.8981], ["Al", 0.4825, 0.1551, 0.939], ["O", 0.3147, 0.5687, 0.7706], ["O", 0.1663, 0.3562, 0.6567], ["O", 0.7469, 0.8438, 0.7081], ["Al", 0.6383, 0.6964, 0.7387], ["O", 0.7984, 0.9282, 0.8118], ["Al", 0.4464, 0.1292, 0.6863], ["O", 0.0554, 0.8758, 0.8076], ["O", 0.4635, 0.2969, 0.7046], ["Al", 0.2981, 0.9154, 0.8801], ["O", 0.8567, 0.3958, 0.7086], ["La", 0.4423, 0.4288, 0.8065], ["O", 0.6607, 0.6754, 0.9103], ["O", 0.1089, 0.6327, 0.9135], ["Al", 0.3295, 0.3199, 0.9277], ["O", 0.9494, 0.1477, 0.8531], ["Al", 0.4133, 0.762, 0.7752], ["O", 0.6019, 0.1386, 0.7069], ["O", 0.3271, 0.6879, 0.9625], ["Al", 0.06, 0.2083, 0.755], ["O", 0.0116, 0.3192, 0.773], ["O", 0.3956, 0.8231, 0.8799], ["O", 0.1656, 0.842, 0.6563], ["Al", 0.8469, 0.8449, 0.675], ["O", 0.6865, 0.3397, 0.6584], ["Al", 0.908, 0.9431, 0.7319], ["O", 0.9882, 0.2659, 0.9101], ["La", 0.548, 0.898, 0.9262], ["O", 0.0077, 0.9072, 0.7039], ["La", 0.1782, 0.1884, 0.6913], ["La", 0.5827, 0.2489, 0.8668], ["Al", 0.156, 0.9902, 0.9378], ["O", 0.5636, 0.452, 0.8548], ["O", 0.4911, 0.4901, 0.9623], ["O", 0.4896, 0.0099, 0.9643], ["La", 0.2652, 0.0141, 0.7692], ["O", 0.8062, 0.6451, 0.9632], ["O", 0.4736, 0.2905, 0.9151], ["Al", 0.8804, 0.5554, 0.6881], ["O", 0.6533, 0.8012, 0.9636], ["O", 0.9663, 0.1272, 0.7211], ["Al", 0.7546, 0.2502, 0.6836], ["O", 0.6454, 0.3059, 0.9625], ["O", 0.5395, 0.5203, 0.7585], ["O", 0.4871, 0.0101, 0.6582], ["O", 0.1762, 0.3175, 0.9609], ["O", 0.0154, 0.512, 0.9655], ["Al", 0.7258, 0.7747, 0.8372], ["Al", 0.9125, 0.3534, 0.7997], ["O", 0.8547, 0.5589, 0.8857], ["La", 0.5349, 0.8563, 0.694], ["O", 0.8128, 0.2812, 0.8756], ["O", 0.2372, 0.2945, 0.8362], ["O", 0.9857, 0.0016, 0.6552], ["O", 0.5501, 0.8047, 0.7476], ["O", 0.5061, 0.4953, 0.6554], ["Al", 0.8948, 0.8582, 0.7903], ["O", 0.5517, 0.6936, 0.8552], ["Al", 0.5274, 0.5487, 0.8821], ["O", 0.2928, 0.0024, 0.7099], ["Al", 0.6513, 0.6415, 0.9495], ["O", 0.8137, 0.9885, 0.9111], ["O", 0.8209, 0.1695, 0.6586], ["Al", 0.1623, 0.6713, 0.9502], ["O", 0.1611, 0.1498, 0.9171], ["La", 0.1218, 0.0501, 0.851], ["O", 0.3247, 0.6642, 0.6582], ["O", 0.4623, 0.8192, 0.8121], ["Al", 0.7933, 0.0748, 0.8283], ["Al", 0.3516, 0.4887, 0.7388], ["O", 0.3389, 0.1586, 0.6566], ["O", 0.851, 0.6837, 0.6583], ["Al", 0.8348, 0.8392, 0.9023], ["La", 0.13, 0.4, 0.8664], ["O", 0.7599, 0.1957, 0.8101], ["O", 0.6062, 0.1308, 0.9138], ["O", 0.0114, 0.5105, 0.6583], ["O", 0.2804, 0.8076, 0.7632], ["La", 0.8421, 0.3794, 0.9249], ["O", 0.7596, 0.6756, 0.8108], ["O", 0.0166, 0.0128, 0.9628], ["O", 0.8668, 0.4726, 0.7805], ["O", 0.4532, 0.2306, 0.7837], ["Al", 0.1714, 0.5108, 0.6747], ["Al", 0.5522, 0.4781, 0.6913], ["O", 0.1191, 0.8057, 0.8669], ["O", 0.8633, 0.8333, 0.8638], ["O", 0.0223, 0.0311, 0.7675], ["O", 0.8154, 0.7852, 0.7556], ["La", 0.9325, 0.6291, 0.8326], ["Al", 0.1364, 0.855, 0.6939], ["O", 0.8621, 0.1692, 0.9624], ["O", 0.3243, 0.146, 0.9628], ["O", 0.358, 0.4608, 0.9006]]}, "definitions": "The barrier for holes is the channel's valence edge less the insulator's, and that for electrons is the insulator's conduction edge less the channel's. By our own rule, the glass's valence edge passes over one filled level for every 20 anions, which in oxides usually puts it 0.2 to 0.7 eV under the highest, and with nitrogen can put it further. Its conduction edge passes over up to as many empty levels that are spread over fewer than ten atoms.", "run_times": ["r²SCAN and HSE06 on the channel's crystal (8 atoms): 8 s on 16 vCPUs (Intel Xeon).", "melt, quench and vibrations of the glass with PET-MAD, 6 runs (110 atoms): 1,191 to 2,491 s each on 4 vCPUs (AMD EPYC, Intel Xeon).", "r²SCAN relaxation of the glass in the DFT code, 6 runs (110 atoms): 117 to 290 s each on 16 vCPUs (AMD EPYC).", "levels of the glass in the DFT code, once with HSE06 and twice with dielectric-dependent PBE0, 6 runs (110 atoms): 220 to 383 s each on 16 vCPUs (AMD EPYC, Intel Xeon).", "melt and quench of the insulator on the channel with PET-MAD, 10 runs (280 atoms): 1,206 to 1,524 s each on 16 vCPUs (AMD EPYC, Intel Xeon).", "r²SCAN relaxation of the stack in the DFT code, 10 runs (376 atoms): 154 to 512 s each on 16 vCPUs (AMD EPYC, Intel Xeon)."]}